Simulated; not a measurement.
{"formula": "C16H8F2N2O2", "space_group": "P2_1/c", "property": "band gap", "method": {"name": "HSE06, without phonons or spin–orbit coupling, but for the values that name the coupling", "program": "dft", "known_error": ""}, "notes": ["Coordinates of k are in the reciprocal axes of the conventional cell."], "structure": {"cell": {"a": 7.912, "b": 6.022, "c": 12.109, "beta": 94.18}, "sites": [["C", "4e", 0.0493, 0.0927, 0.0076], ["C", "4e", 0.0996, 0.1975, 0.1158], ["C", "4e", 0.1979, 0.1089, 0.5883], ["C", "4e", 0.2026, 0.1051, 0.4723], ["C", "4e", 0.2767, 0.5561, 0.1542], ["C", "4e", 0.2851, 0.5633, 0.9191], ["C", "4e", 0.3581, 0.7204, 0.0995], ["C", "4e", 0.3638, 0.7275, 0.9848], ["H", "4e", 0.0817, 0.2037, 0.8433], ["H", "4e", 0.2733, 0.5562, 0.2434], ["H", "4e", 0.2883, 0.5654, 0.8299], ["H", "4e", 0.4306, 0.6383, 0.4474], ["O", "4e", 0.0616, 0.1278, 0.2067], ["N", "4e", 0.117, 0.2133, 0.9259], ["F", "4e", 0.4384, 0.6156, 0.66]], "relaxed_in": "r²SCAN+rVV10", "starting_structure": "a measured one from the Crystallography Open Database"}, "values": {"band_gap_eV": 1.46, "gap_type": "indirect", "valence_top_at": "zone-boundary point k = (0.5, 0, 0)", "conduction_bottom_at": "zone-boundary point k = (0, 0.5, 0.5)", "least_direct_gap_eV": 1.56, "least_direct_gap_at": "zone-boundary point k = (0, 0.5, 0.5)", "band_gap_with_spin_orbit_eV": 1.46}, "measured": ["Measured on C16H8F2N2O2 (P21/c): optical gap 1.66 eV (film, 20 nm, UV-vis absorption)."], "ground_state": {"method": "r²SCAN+rVV10", "program": "dft", "energy_above_hull_meV_per_atom": 291, "band_gap_eV": 0.92, "magnetic_order": "none"}, "notes_on_the_results": {"notes": ["Spin–orbit coupling doesn't change the gap in r²SCAN on this structure, and so is taken not to change HSE06's.", "The remaining notes are on the crystal's structure and ground state.", "Its volume ends 6% smaller than in the measured structure from which it began. The calculation leaves out thermal and zero-point expansion."]}, "run_times": {"this_property": ["HSE06 single point with band energies (60 atoms, 32 k-points, bands at 5 k-points): 45 s on 32 vCPUs (Intel Xeon).", "r²SCAN single point, 2 runs (60 atoms): 11 s (72 k-points) and 15 s (18 k-points) on 16 vCPUs.", "r²SCAN single point with band energies, 2 runs (60 atoms, 48 k-points): 10 s (bands at 31 k-points) and 45 s (bands at 103 k-points) on 16 vCPUs.", "r²SCAN+SOC single point with band energies (60 atoms, 32 k-points, with a search for the band edges over many further k-points): 20 s on 16 vCPUs (AMD EPYC).", "Together these used 51 vCPU-minutes.", "Of these, the runs added for a study of the band edges with spin–orbit coupling (methods run: r²SCAN, r²SCAN+SOC) used 27 vCPU-minutes.", "A calculation may also rest on runs that weren't added for it."]}}